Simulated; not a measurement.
{"formula": "MgV2O6", "space_group": "Pbcn", "property": "point defect", "of": {"defect": "interstitial Mg"}, "method": {"name": "r²SCAN supercell at one k-point, searched from several starting structures in PBEsol, corrected for its size, and set against HSE06's band edges", "program": "VASP 6.6.1, with our DFT code for the band edges and the permittivity, and pydefect 0.10.1 for the correction", "known_error": "This sort of defect wasn't checked systematically, but donors' levels deeper than 0.1 eV were 0.4 eV from measured ones on average, and anion vacancies' 0.6 eV; formation energies were 0.5 eV off for Schottky and Frenkel pairs, nearly all in halides, and a like calculation of neutral oxygen vacancies was 0.8 eV off."}, "notes": ["Charges from +2 to 0 were calculated, in a supercell of 144 atoms whose images lie 11.1 Å apart. There, at one mean-value k-point, away from Γ, VASP relaxed six defect structures with PBEsol, and then, with r²SCAN, the best at each charge that the defect held. A relaxation stops, often at its first step in the second functional, once it is predicted to gain under 4 meV more in the first or 8 meV in the second, and that gain is counted. One that runs out of steps may have up to 50 meV left. The size correction (after Kumagai and Oba) uses a static permittivity of 17 to 29 by axis.", "Only its likeliest places were calculated, so a lower one may have been missed. Only the nearest neighbours are listed, so longer bonds may be left out. In such a compound of V, HSE06's gap may be too wide as well as too narrow, and the levels' depths err with it. The edges' error also passes into the formation energies of charged states, and of those with a shallow or localised carrier.", "The remaining notes are on the crystal's structure and ground state.", "A real form can lie above another if it is made at high pressure or temperature. DFT can also misrank two forms, as r²SCAN puts rutile above anatase, and hcp Co above bcc.", "In our tests on thirteen oxides of pentavalent V, the gap in r²SCAN was from 13% narrower than the measured one to 30% wider, and more often wider."], "caution": "Some of these results are doubtful; see the notes after them.", "structure": {"cell": {"a": 13.548, "b": 5.57, "c": 4.8}, "sites": [["Mg", "4c", 0, 0.1825, 0.25], ["V", "8d", 0.1624, 0.3154, 0.7452], ["O", "8d", 0.0837, 0.1219, 0.6022], ["O", "8d", 0.0986, 0.401, 0.0476], ["O", "8d", 0.2464, 0.3617, 0.4021]], "relaxed_in": "r²SCAN", "starting_structure": "a calculated one from the Materials Project"}, "values": {"host_band_gap_eV": 3.56, "stable_charges": [2, 1, 0], "further_charges_may_be_stable": true, "transition_levels": [{"charges": "+2/+1", "above_valence_band_eV": 2.45, "below_conduction_band_eV": 1.11}, {"charges": "+1/0", "above_valence_band_eV": null, "below_conduction_band_eV": null}], "formation_energy_with_fermi_level_at_valence_band_top_eV": {"+2": -2.38, "+1": 0.07, "0": null}, "formation_energy_with_fermi_level_in_mid_gap_eV": 1.18, "growth_for_these_energies": {"favours_the_defect": "most", "chemical_potentials_from_elements_at_0_K_eV": {"Mg": -5.26}, "in_equilibrium_with": ["the phases into which the crystal would decompose, in its place", "solid Mg₂V₂O₇ from the Materials Project", "solid V₆O₁₃ from the Materials Project"]}, "opposite_growth": {"chemical_potentials_from_elements_at_0_K_eV": {"Mg": -5.54}, "in_equilibrium_with": ["the phases into which the crystal would decompose, in its place", "O₂ gas at 1000 K and 1 bar", "solid V₂O₅ from our own calculations"], "adds_to_formation_energy_eV": 0.28}, "unpaired_electrons": {"+2": 0, "+1": 1}, "capture_of_a_carrier": {"charge_before": 1, "captures": "hole", "zero_phonon_line_eV": 2.45, "relaxation_energy_eV": 0.4, "mean_phonon_energy_meV": 83, "huang_rhys_factor": 4.8, "classical_barrier_to_nonradiative_capture_eV": 2.63, "emission_peak_if_radiative_eV": 2.05, "emission_width_at_300_K_eV": 0.45}}, "ground_state": {"method": "r²SCAN", "program": "our DFT code", "energy_above_hull_meV_per_atom": 21, "magnetic_order": "none"}, "notes_on_the_results": {"notes": ["Aligned by the mean electrostatic potential, HSE06's valence-band top lies 0.63 eV below r²SCAN's, and its conduction-band bottom 0.49 eV above r²SCAN's, whose gap is 2.45 eV with the supercell's settings. Unless it is said below, a deep level stays put while those edges move, so its depth changes by that edge's shift.", "The level (+1/0) isn't given: a further electron may well be held like the one before it, but this method can't show how deeply. It isn't known whether the defect can turn negative.", "At a charge of +2, it has 6 O at 1.93 to 2.01 Å. At a charge of +1, with one unpaired electron and 57% of the atoms' spin on two V, it has 6 O at 1.92 to 2.01 Å.", "These energies put the crystal 8 meV per atom above its competing phases of other formulas, which is within the functional's error, so it is taken as level with them, which narrows the chemical potentials' range or fixes them. From its element at 0 K, whatever else that would form, it costs 5.26 eV less.", "At a charge of +1 the defect can capture a hole from the valence-band top, which frees 2.45 eV. The atoms then move, by 0.8 amu^½ Å in mass-weighted distance, and give 0.40 eV to phonons, so the emission peaks at 2.05 eV. Of that relaxation, 0.21 eV is the correction for the cell's size, mostly for the ions' polarisation beyond it. The motion and its forces are only those within the cell. By the forces that set off that motion, the phonons' mean energy is 83 meV, and so the Huang–Rhys factor is 4.8. That makes the band 0.43 eV wide at half its height in the cold, and 0.45 eV at 300 K. The two states' parabolas cross 2.6 eV up, which is the classical barrier to capture without light. Any error in HSE06's gap passes into these energies. Stiff modes rule the phonons' mean energy, so the Huang–Rhys factor is a lower bound. The hole is taken from its band's edge, though by this method it first traps itself in this crystal, by 0.38 eV, which would lower the zero-phonon line by as much. In our tests in GaN, this method's emission peaks were 0.15 to 0.9 eV too low.", "These further numbers aren't settled. By r²SCAN's own states, at +2, +1 and 0, (+1/0) lies 0.47 eV inside the conduction band. A carrier in a wide orbital is counted from its band edge there, and moves with it from r²SCAN to HSE06. The energy of so spread an electron depends on the cell. At its one k-point, the perfect crystal's lowest empty level lies 0.00 eV above the conduction-band bottom.", "These numbers aren't settled, and are only for information. With the Fermi level at the valence-band top, the formation energy came out at 3.52 eV or less at a charge of 0. A bound isn't a run's energy, but that of the next charge with a weakly bound carrier added.", "O₂ is taken as no richer than at 1000 K and 1 bar, and all else is at 0 K. With the Fermi level less than 1.19 eV above the valence-band top its energy is below zero, so it would form until it had pushed the Fermi level back.", "The remaining notes are on the crystal's structure and ground state.", "The crystal lies 21 meV per atom above another structure of this formula, one built by analogy with a form of NiV₂O₆, in space group C2/c.", "Another structure of this formula, a measured one (COD 1522587) in space group C2/m, lies 8 meV per atom below the crystal."]}, "run_times": {"this_property": ["Our DFT code, r²SCAN single point (36 atoms, 24 k-points): 20 s on 4 vCPUs (AMD EPYC).", "Our DFT code, HSE06 single point with band energies (36 atoms, 24 k-points, bands at 2 k-points): 2.7 min on 16 vCPUs (AMD EPYC).", "Our DFT code, r²SCAN single point with band energies (36 atoms, 64 k-points, bands at 4 k-points): 12 s on 16 vCPUs (AMD EPYC).", "Our DFT code, r²SCAN DFPT Γ-point phonons, permittivity and Born charges with their ground state (36 atoms, 40 k-points, further k-points of its own for the field's response): 2.1 min on 16 vCPUs (AMD EPYC).", "pydefect, finite-size charge corrections, 8 runs: 3 to 4 s each on 4 vCPUs (AMD EPYC), summing to 27 s.", "Its runs, timed or not, include those on the perfect crystal, and any on an element, but not those behind its hull of competing phases."]}}